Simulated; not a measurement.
{"formula": "Sc2Mg", "space_group": "Cmcm", "property": "plasma frequency and Fermi velocity", "method": {"name": "r²SCAN", "program": "The DFT code and BoltzTraP2 26.3.1", "known_error": "In our tests on 28 metals, its plasma frequencies missed the measured ones by 13% in the median and were mostly too high, most of all in the magnets Fe and FeSn, at 1.7 and 2.6 times the measured."}, "notes": ["BoltzTraP2 interpolated the bands from 611 irreducible k-points. The sums over the Fermi surface are at 300 K, without spin–orbit coupling. The plasma frequency is Drude's, unscreened. All electrons are taken to have one mean free path λ, which isn't calculated. Correlations that make electrons heavier are left out.", "These are the figures of the magnetic order that is given, and can change much with that order."], "caution": "The crystal's structure or ground state is in some doubt; see the notes after the results.", "structure": {"cell": {"a": 3.344, "b": 16.44, "c": 5.23}, "sites": [["Sc", "4c", 0, 0.1032, 0.25], ["Sc", "4c", 0, 0.7745, 0.25], ["Mg", "4c", 0, 0.4382, 0.25]], "relaxed_in": "r²SCAN", "starting_structure": "a calculated one from the Materials Project"}, "values": {"plasma_frequency_eV": 2.72, "rms_fermi_velocity_1e5_m_per_s": 2.81, "resistivity_times_mean_free_path_1e-16_ohm_m2": 20.1, "lowest_plasma_frequency_eV": 1.8, "highest_plasma_frequency_eV": 3.18, "resistivity_times_mean_free_path_along_best_axis_1e-16_ohm_m2": 14.3, "resistivity_times_mean_free_path_along_worst_axis_1e-16_ohm_m2": 42.4, "spin_polarisation_of_current_percent": -6}, "ground_state": {"method": "r²SCAN", "program": "dft", "energy_above_hull_meV_per_atom": 6, "magnetic_order": "ferromagnetic", "kind_of_order_is_decided_in_this_method": false}, "notes_on_the_results": {"notes": ["The plasma frequency is 3.18 eV along c, 2.98 along a and 1.80 along b, with a root mean square of 2.72.", "The resistivity times λ is 14.3 × 10⁻¹⁶ Ω m² along c, 17.9 along a and 42.4 along b, with a harmonic mean of 20.1.", "The mean plasma frequency is 1.86 eV for the majority spin and 1.98 eV for the minority spin, which add in squares. In these sums the two spins have 0.38 and 0.47 states per eV and atom, with root-mean-square velocities of 2.88 and 2.76 × 10⁵ m/s. With one relaxation time, the current's spin polarisation is 6%, in favour of the minority spin.", "The remaining notes are on the crystal's structure and ground state.", "Learned potentials relaxed some other structures of this formula and put them higher, and DFT didn't calculate them, so one may still be lower.", "The magnetic order is undecided, since the lowest states are too close to rank with confidence. DFT often gives a metal weak moments that the real one lacks, so this one's may not be real."]}, "run_times": {"this_property": ["r²SCAN single point with band energies, 5 runs (6 atoms, 864 k-points, spin-polarised): from 18 s (bands at 98 k-points) to 29 s (bands at 611 k-points) on 16 vCPUs (AMD EPYC), summing to 2.0 min.", "BoltzTraP2, band interpolation and Boltzmann transport, 3 runs (6 atoms): from 5 s (12 bands, 98 irreducible k-points) to 6 s (13 bands, 611 irreducible k-points) on 4 vCPUs (Intel Xeon), summing to 16 s.", "Together these used 33 vCPU-minutes."]}}